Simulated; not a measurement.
{"formula": "ErNi4Au", "space_group": "F-43m", "property": "surface energy and work function", "of": {"face": "(1 1 0)", "termination": "half a plane of Ni, with ErNi2Au at 1.21 Å beneath it as cut"}, "method": {"name": "r²SCAN on a slab", "program": "our DFT code", "known_error": "In our r²SCAN tests on four faces of Fe and Ni, work functions were 0.25 to 1.0 eV too low, and Fe's mean surface energy matched measurement; other magnets' are untested."}, "notes": ["The slab was started in the crystal's magnetic order, and no other was tried at the face.", "The surface stress is rough: in our test on one face of a metal, it went from 0.8 to 1.9 N/m with the mesh and the thickness.", "The moments are sizes, for each element's outermost atoms, however deep those lie. Each is within a sphere whose radius is about 0.4 of its atom's shortest bond, so a change in that bond at the face changes the value by that alone.", "The cut leaves half of one plane on each side, and a face that ends in a whole plane can have very different values.", "The cut breaks 23.9 Er–Ni (2.85 Å), 17.9 Ni–Au (2.85 Å), 17.9 Ni–Ni (2.45 Å) and 6.0 Er–Au (2.98 Å) bonds per nm², for the two new faces together.", "The slab is bare and stoichiometric. A learned potential (PET-OMat) chose its cut and starting positions, from which r²SCAN relaxed it. A reconstruction may have been missed, and no other thickness was tried.", "The values leave out spin–orbit coupling.", "The remaining notes are on the crystal's structure and ground state.", "Er is calculated as trivalent, with its 4f electrons held in the core, so their moment and levels are left out. Its PAW file is pslibrary's, regenerated with an added f projector that was set by agreement with VASP.", "The ground state's values with spin–orbit coupling are our DFT code's without it, plus the changes that VASP finds in r²SCAN, since our DFT code can't add it with our PAW files that hold 4f electrons in the core."], "caution": "The crystal's structure or ground state is in some doubt; see the notes after the results.", "values": {"surface_energy_J_per_m2": 1.98, "work_function_eV": 3.88, "tensile_surface_stress_averaged_over_directions_N_per_m": 1.7, "outer_atoms_move_out_from_slab_middle_A": {"Ni": -0.19}, "moment_within_spheres_of_topmost_atoms_μB": {"Ni": 0.63}, "their_moment_within_spheres_in_the_crystal_μB": {"Ni": 0.4}}, "structure": {"cell": {"a": 6.881}, "sites": [["Er", "4a", 0, 0, 0], ["Ni", "16e", 0.6242, 0.6242, 0.6242], ["Au", "4c", 0.25, 0.25, 0.25]], "relaxed_in": "r²SCAN", "starting_structure": "a calculated one from the Materials Project", "slab": {"atoms": 30, "thickness_A": 12.2, "surface_cell": {"a": 4.87, "b": 6.88, "gamma": 90.0}}}, "ground_state": {"method": "r²SCAN", "program": "our DFT code", "energy_above_hull_meV_per_atom": 12, "magnetic_order_without_4f_moments": "ferromagnetic"}, "notes_on_the_results": {"notes": ["Another cut of this face gives 1.94 J/m², as the mean of its two sides.", "The remaining notes are on the crystal's structure and ground state.", "DFT often gives a metal weak moments, outside its 4f shells, that the real one lacks, so this one's may not be real. In the real crystal, ordered 4f spins can induce such weak moments, and set their order."]}, "run_times": {"this_property": ["The learned potential PET-OMat, first guess at the structure, which DFT may not use (6 atoms): 7 s on 4 vCPUs (Intel Xeon).", "The learned potential PET-OMat, screening and relaxations of candidate slabs, 3 runs (at most 96 atoms): from 43 s (1 face) to 2.7 min (7 faces) on 16 vCPUs (AMD EPYC), summing to 4.2 min.", "Our DFT code, r²SCAN relaxation in a fixed cell, 5 runs (spin-polarised, cell with vacuum): from 40 s (18 atoms, 64 k-points, 4 steps) to 6.2 min (30 atoms, 48 k-points, 4 steps) on 16 vCPUs (Intel Xeon), summing to 15 min.", "Our DFT code, r²SCAN single point, 7 runs (spin-polarised): from 67 s (18 atoms, 144 k-points, cell with vacuum) to 5.8 min (30 atoms, 96 k-points, cell with vacuum) on 16 vCPUs, summing to 21 min.", "Our DFT code, r²SCAN single point, 2 runs (6 atoms, spin-polarised): 85 s (2,736 k-points) and 4.7 min (2,448 k-points) on 4 vCPUs.", "Together these used 11 vCPU-hours.", "These runs were for 5 cuts of its faces together."]}}